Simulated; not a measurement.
{"formula": "Y4NpN5", "space_group": "I4/m", "property": "relaxed structure and formation energy", "method": {"name": "r²SCAN", "program": "dft", "known_error": "On compounds of Pa to Cm in our tests, with or without rVV10, it missed over 50 measured formation enthalpies by 0.07 to 0.08 eV per atom and 147 volumes by 2.2% on average."}, "notes": ["A learned potential took the relaxation's first steps, and DFT finished it. No distortion of lower symmetry was looked for, except any that an order of spins or orbitals brings, so the crystal may be unstable against one.", "The values with spin–orbit coupling rest on a further run, with no atom moved and the spins started along c. All the others leave it out. With Pa to Cm we haven't tested the coupling's effect on the formation energy against measurement, and it can differ much between functionals and between programs.", "The hull is built from a list of measured and predicted phases of these elements, in the same method. Most of those were relaxed by a learned potential and then loosely by DFT, which in a few left the potential's cell as it was.", "In our tests the cohesive energies of 22 transition metals missed by 0.4 eV per atom on average, and a compound carries its elements' errors in proportion.", "In our tests the cohesive energies of Th to Cm missed by up to 1 eV per atom.", "The states at the Fermi level are averaged over about 0.1 eV.", "A label such as N1 counts that element's sites, in the structure's order.", "The formation energy is relative to hcp Y (ferromagnetic in r²SCAN, unlike the real metal; the moments lower that metal by about 40 meV per Y atom), α-Np and N₂ molecules.", "Our list of phases has no other structure of this formula, so none was compared.", "A partly filled 5f shell has several states in r²SCAN, and a calculation can end in one that is up to 0.1 eV per atom above the lowest, with another gap and another ranking of the magnetic orders. In our tests, r²SCAN's volumes for metals with moments on uranium, plutonium or americium ran from 6% too small to 15% too large.", "The moments on neptunium are the spins alone, without the orbital moment, which opposes the spin and is usually as large or larger. The real moments on neptunium, and their order, may be quite different, and in many such metals they vanish.", "Neptunium has no stable isotope, so this crystal is radioactive.", "r²SCAN can give a metal moments that are too large, or that the real one lacks, and can choose the wrong order."], "values": {"formation_energy_eV_per_atom": -1.888, "energy_above_hull_meV_per_atom": 0, "cohesive_energy_eV_per_atom": 6.37, "band_gap_eV": 0.0, "states_at_fermi_level_per_eV_per_atom": 0.22, "unenhanced_sommerfeld_coefficient_mJ_per_K2_per_mol_of_atoms": 0.52, "density_g_per_cm3": 7.49, "volume_Å3_per_atom": 14.7, "magnetic_order": "antiferromagnetic", "kind_of_order_is_decided_in_this_method": true, "net_moment_μB_per_formula_unit": 0.0, "formation_energy_with_spin_orbit_eV_per_atom": -1.891, "band_gap_with_spin_orbit_eV": 0.0, "states_at_fermi_level_with_spin_orbit_per_eV_per_atom": 0.22, "dimensions_of_bonding": 3, "is_polar": false, "nearest_neighbours_Å": {"Np–N": 2.4, "Y–N": 2.43}, "neighbours": {"Y": "6 N at 2.43 to 2.49 Å, 9 Y at 3.44 to 3.48 Å and 3 Np (1 at 3.46 and 2 at 3.47 Å) [YN₆ octahedron]", "Np": "6 N (4 at 2.40 and 2 at 2.45 Å) and 12 Y (4 at 3.46 and 8 at 3.47 Å) [NpN₆ octahedron]", "N1": "2 Np at 2.45 Å and 4 Y at 2.46 Å", "N2": "1 Np at 2.40 Å and 5 Y at 2.43 to 2.49 Å"}, "lowest_mixture_of_other_formulas": [{"formula": "YN", "space_group": "Fm-3m", "share_of_atoms": 0.75, "formation_energy_eV_per_atom": -1.959, "structure_is_from": "the Materials Project"}, {"formula": "YNp4N5", "space_group": "R-3m", "share_of_atoms": 0.25, "formation_energy_eV_per_atom": -1.634, "structure_is_by_analogy": true}], "energy_above_that_mixture_meV_per_atom": -11}, "structure": {"cell": {"a": 7.743, "c": 4.903}, "sites": [["Y", "8h", 0.1987, 0.4007, 0], ["Np", "2a", 0, 0, 0], ["N", "2b", 0, 0, 0.5], ["N", "8h", 0.0966, 0.7057, 0]], "relaxed_in": "r²SCAN", "before_relaxation": {"source": "a calculated one from the Alexandria database", "space_group": "I4/m", "cell": {"a": 7.734, "c": 4.91}, "sites": [["Y", "8h", 0.1997, 0.401, 0], ["Np", "2a", 0, 0, 0], ["N", "2b", 0, 0, 0.5], ["N", "8h", 0.0935, 0.7141, 0]]}}, "notes_on_the_results": {"notes": ["Through its 6 N, Y shares edges with 9 Y and 3 Np, and corners with 5 Y (Y–N–Y 177 to 180°) and 1 Np. Through its 6 N, Np shares edges with 12 Y, and corners with 4 Y and 2 Np (Np–N–Np 180°).", "Its electrons could fill whole bands, but these overlap the next by at least 1.13 eV. DFT can miss strong correlation in the 5f bands of neptunium, so the real states at the Fermi level may be quite different."]}, "run_times": {"relaxation_and_ground_state": ["The learned potential PET-OMat, first guess at the structure, which DFT may not use (10 atoms): 9 s on 4 vCPUs (AMD EPYC).", "r²SCAN single point, 6 runs (10 atoms): from 10 s (256 k-points, light settings) to 90 s (81 k-points, spin-polarised) on 4 vCPUs (Intel Xeon), summing to 4.7 min.", "r²SCAN single point, 6 runs (spin-polarised): from 28 s (20 atoms, 128 k-points, light settings) to 3.0 min (20 atoms, 320 k-points) on 16 vCPUs (Intel Xeon), summing to 8.4 min.", "r²SCAN relaxation, 2 runs (10 atoms, 256 k-points, spin-polarised): 55 s (6 steps) and 2.7 min (9 steps) on 16 vCPUs (Intel Xeon).", "r²SCAN single point with band energies (20 atoms, 320 k-points, bands at 201 k-points, spin-polarised): 2.5 min on 16 vCPUs (Intel Xeon).", "r²SCAN single point with density of states (20 atoms, 72 k-points, 576-point k-mesh for the density of states, spin-polarised): 49 s on 16 vCPUs (Intel Xeon).", "r²SCAN+SOC single point with density of states (20 atoms, 72 k-points, 576-point k-mesh for the density of states): 35 min on 16 vCPUs (Intel Xeon).", "Together these used 14 vCPU-hours."]}}